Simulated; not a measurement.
{"formula": "In11Sb3O24", "space_group": "P1", "property": "effective masses", "method": {"name": "r²SCAN without spin–orbit coupling or phonons, as the bare bands' conductivity masses, averaged over each edge's carriers at 300 K", "program": "The DFT code and BoltzTraP2 26.3.1", "known_error": "We have no test on bands as narrow as its holes', whose masses depend strongly on the functional, and whose real carriers often hop as small polarons, while in our tests the electrons' masses of 12 semiconductors were 8% off HSE06's."}, "notes": ["A carrier's mass is the harmonic mean over directions.", "The distance to the next band is the least at one k-point, among the states within 0.1 eV of the edge.", "Values are capped at 50 mₑ. A heavier mass is only rough, and the interpolation's noise can make it far too light.", "Coordinates of k are in the reciprocal axes of the conventional cell.", "The remaining notes are on the crystal's structure and ground state.", "The gap of an oxide of Zn, Cd, In or tetravalent Sn in r²SCAN is often half the real one."], "values": {"electron_mass_mₑ": 0.21, "electron_masses_by_direction_mₑ": {"at 12° from [011]": 0.22, "across that direction": 0.21}, "electron_density_of_states_mass_mₑ": 0.21, "effective_density_of_conduction_states_at_300_K_per_cm3": 2.4e+18, "conduction_bottom_at": "Γ", "distance_to_the_next_conduction_band_eV": 2.79, "hole_mass_mₑ": 9.2, "hole_masses_by_direction_mₑ": {"along a": 3.8, "at 22° from b": 25, "at 13° from the normal to the ab plane": "over 50"}, "hole_density_of_states_mass_mₑ": 11, "effective_density_of_valence_states_at_300_K_per_cm3": 8.9e+20, "valence_top_at": "zone-boundary point k = (0, 0.5, 0.5)", "distance_to_the_next_valence_band_eV": 0.01}, "structure": {"cell": {"a": 8.06, "b": 8.094, "c": 8.145, "alpha": 71.08, "beta": 72.17, "gamma": 72.23}, "sites": [["In", "1a", 0, 0, 0], ["In", "1a", 0.0181, 0.7977, 0.6722], ["In", "1a", 0.124, 0.6044, 0.3216], ["In", "1a", 0.1923, 0.3306, 0.9696], ["In", "1a", 0.2972, 0.1337, 0.6087], ["In", "1a", 0.333, 0.9276, 0.2862], ["In", "1a", 0.4827, 0.5056, 0.5021], ["In", "1a", 0.5174, 0.2956, 0.186], ["In", "1a", 0.6998, 0.8227, 0.4557], ["In", "1a", 0.8022, 0.633, 0.113], ["In", "1a", 0.8324, 0.4356, 0.7851], ["Sb", "1a", 0.4126, 0.7153, 0.8964], ["Sb", "1a", 0.618, 0.113, 0.8304], ["Sb", "1a", 0.9098, 0.2097, 0.3926], ["O", "1a", 0.0462, 0.1349, 0.1684], ["O", "1a", 0.0851, 0.2269, 0.8077], ["O", "1a", 0.1276, 0.0773, 0.4814], ["O", "1a", 0.1957, 0.8563, 0.8022], ["O", "1a", 0.2359, 0.7103, 0.4794], ["O", "1a", 0.2785, 0.7996, 0.1136], ["O", "1a", 0.3264, 0.386, 0.4064], ["O", "1a", 0.3266, 0.4899, 0.0282], ["O", "1a", 0.4225, 0.2988, 0.7299], ["O", "1a", 0.4245, 0.1208, 0.0554], ["O", "1a", 0.4891, 0.042, 0.3898], ["O", "1a", 0.5003, 0.9521, 0.7739], ["O", "1a", 0.5411, 0.6392, 0.6736], ["O", "1a", 0.584, 0.7185, 0.3069], ["O", "1a", 0.6325, 0.5813, 0.9816], ["O", "1a", 0.6896, 0.3485, 0.3101], ["O", "1a", 0.7239, 0.2142, 0.9717], ["O", "1a", 0.7747, 0.2728, 0.6312], ["O", "1a", 0.8141, 0.9077, 0.885], ["O", "1a", 0.828, 0.9869, 0.5123], ["O", "1a", 0.9104, 0.7979, 0.2076], ["O", "1a", 0.9124, 0.6283, 0.5628], ["O", "1a", 0.9923, 0.554, 0.8901], ["O", "1a", 0.9922, 0.4334, 0.2727]], "relaxed_in": "r²SCAN", "starting_structure": "a calculated one from the Materials Project"}, "ground_state": {"method": "r²SCAN", "program": "dft", "energy_above_hull_meV_per_atom": 18, "magnetic_order": "none"}, "notes_on_the_results": {"notes": ["Holes, whose edge lies at the zone-boundary point k = (0, 0.5, 0.5): 3.75 mₑ along a, 24.8 at 22° from b and 52 at 13° from the normal to the ab plane, with a harmonic mean of 9.20. Their density-of-states mass, with all bands and valleys, is 10.8 mₑ. At the edge's own wavevector, the next band lies 0.05 eV lower. Among the states within 0.1 eV of the edge, that vertical distance falls to about 0.01 eV."]}, "run_times": {"this_property": ["r²SCAN single point with band energies, 7 runs (38 atoms, 3×3×3 k-mesh): from 16 s (bands at 1 k-point) to 3.3 min (bands at 320 k-points) on 16 vCPUs (AMD EPYC), summing to 12 min.", "BoltzTraP2, band interpolation and Boltzmann transport (38 atoms, 12 bands, 509 irreducible k-points): 42 s on 4 vCPUs (AMD EPYC).", "Together these used 3.2 vCPU-hours."]}}